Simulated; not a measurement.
{"formula": "CsAg4Cl7", "space_group": "Immm", "property": "relaxed structure and formation energy", "method": {"name": "r²SCAN+rVV10", "program": "dft"}, "notes": ["The hull is built from a list of measured and predicted phases of these elements, in the same method. Most of those were relaxed by a learned potential and then loosely by DFT, which in a few left the potential's cell as it was.", "In our tests the cohesive energies of 22 transition metals missed by 0.4 eV per atom on average, and a compound carries its elements' errors in proportion.", "The states at the Fermi level are averaged over about 0.1 eV.", "A label such as Ag1 counts that element's sites, in the structure's order.", "The formation energy is relative to bcc Cs, fcc Ag and Cl₂ molecules.", "Our list of phases has no other structure of this formula, so none was compared.", "Without a U, r²SCAN+rVV10 can turn an insulating oxide or halide with moments into a metal.", "r²SCAN+rVV10 can give a metal moments that are too large, or that the real one lacks, and can choose the wrong order."], "caution": "Some of these results are doubtful; see the notes after them.", "structure": {"cell": {"a": 5.259, "b": 5.551, "c": 20.118}, "sites": [["Cs", "2a", 0, 0, 0], ["Ag", "4i", 0, 0, 0.3785], ["Ag", "4j", 0.5, 0, 0.2482], ["Cl", "2c", 0.5, 0.5, 0], ["Cl", "4i", 0, 0, 0.2517], ["Cl", "4j", 0.5, 0, 0.122], ["Cl", "4j", 0.5, 0, 0.3765]], "relaxed_in": "r²SCAN+rVV10", "before_relaxation": {"source": "a calculated one from the Alexandria database", "space_group": "Imm2", "cell": {"a": 5.26, "b": 20.205, "c": 6.161}, "sites": [["Cs", "2a", 0, 0, 0], ["Ag", "4d", 0, 0.2556, 0.4934], ["Ag", "4d", 0, 0.3781, 0.9986], ["Cl", "2b", 0, 0.5, 0.9928], ["Cl", "4d", 0, 0.1305, 0.4934], ["Cl", "4d", 0, 0.2522, 0.9933], ["Cl", "4d", 0, 0.3773, 0.4915]]}}, "values": {"formation_energy_eV_per_atom": -0.958, "energy_above_hull_meV_per_atom": 16, "cohesive_energy_eV_per_atom": 2.85, "band_gap_eV": 0.0, "states_at_fermi_level_per_eV_per_atom": 0.53, "unenhanced_sommerfeld_coefficient_mJ_per_K2_per_mol_of_atoms": 1.25, "density_g_per_cm3": 4.6, "volume_Å3_per_atom": 24.47, "magnetic_order": "ferromagnetic", "kind_of_order_is_decided_in_this_method": false, "net_moment_μB_per_formula_unit": 0.78, "dimensions_of_bonding": 3, "is_polar": false, "nearest_neighbours_Å": {"Ag–Cl": 2.45, "Cs–Cl": 3.6}, "neighbours": {"Cs": "12 Cl (4 at 3.60, 4 at 3.72 and 4 at 3.82 Å) [CsCl₁₂ cuboctahedron]", "Ag1 and Ag2": "6 Cl at 2.45 to 2.78 Å [AgCl₆ octahedron, uneven bonds]", "Cl1": "2 Ag at 2.45 Å (180° apart) and 4 Cs at 3.82 Å", "Cl2": "5 Ag (1 at 2.55, 2 at 2.63 and 2 at 2.78 Å)", "Cl3": "3 Ag (1 at 2.54 and 2 at 2.78 Å) and 2 Cs at 3.60 Å", "Cl4": "3 Ag (1 at 2.58 and 2 at 2.63 Å) and 2 Cs at 3.72 Å"}, "shortest_distances_of_other_pairs_Å": {"Ag–Ag": 3.71}, "lowest_mixture_of_other_formulas": [{"formula": "Ag3Cl4", "space_group": "P-1", "share_of_atoms": 0.583, "formation_energy_eV_per_atom": -0.66, "structure_is_by_analogy": true}, {"formula": "CsAgCl3", "space_group": "I4/mmm", "share_of_atoms": 0.417, "formation_energy_eV_per_atom": -1.413, "structure_is_from": "the Materials Project"}], "energy_above_that_mixture_meV_per_atom": 16}, "notes_on_the_results": {"notes": ["DFT reaches this structure both by itself and after a learned potential has taken the relaxation's first steps. No distortion of lower symmetry was looked for, except any that an order of spins or orbitals brings, so the crystal may be unstable against one.", "The crystal's relaxation began in space group Imm2 with 12 atoms in the primitive cell, and ended within 0.03 Å of the higher symmetry of space group Immm.", "Through its 6 Cl, Ag1 shares edges with 4 Ag, and corners with 5 Ag (Ag–Cl–Ag 178 to 180°). Through its 6 Cl, Ag2 shares edges with 8 Ag, and corners with 4 Ag (Ag–Cl–Ag 177 to 180°). That count leaves out Cs.", "The relaxed crystal is itself among the listed phases, one from Alexandria.", "The magnetic order is undecided, since the lowest states are too close to rank with confidence."], "on_the_method": {"known_error": "On compounds with a large volume per atom in our tests, it missed measured formation enthalpies by 0.06 eV per atom and volumes by 1.7% on average. Its competing phases and elements may have used any of our builds. Put on one zero, their energies agreed within 0.13 meV per atom in nine of ten, but about one magnetic run in fifty ended in another state."}}, "run_times": {"relaxation_and_ground_state": ["The learned potential PET-MAD, first guess at the structure, which DFT may not use (12 atoms): 9 s on 4 vCPUs (Intel Xeon).", "r²SCAN+rVV10 single point, 9 runs (12 atoms): from 20 s (64 k-points, light settings) to 41 s (64 k-points, spin-polarised, light settings) on 4 vCPUs (Intel Xeon), summing to 5.0 min.", "r²SCAN+rVV10 single point, 10 runs (spin-polarised, light settings): from 15 s (12 atoms, 64 k-points) to 83 s (24 atoms, 36 k-points) on 16 vCPUs (Intel Xeon), summing to 4.2 min.", "r²SCAN+rVV10 relaxation, 6 runs (12 atoms): from 10 s (64 k-points, spin-polarised, 2 steps) to 1.8 min (320 k-points, spin-polarised, 7 steps) on 16 vCPUs (Intel Xeon), summing to 4.9 min.", "r²SCAN+rVV10 single point with band energies (12 atoms, 320 k-points, bands at 144 k-points, spin-polarised): 59 s on 16 vCPUs (Intel Xeon).", "Together these used 3.1 vCPU-hours."]}}